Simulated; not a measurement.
{"formula": "TlCeIn2I6", "space_group": "R3", "property": "magnetic ground state among collinear orders", "method": {"name": "r²SCAN+U (U = 1 eV on Ce)", "program": "dft", "known_error": "On oxides and halides of Ce and uranium we have tested it on only two measured magnets, which are too few to give its error."}, "notes": ["The moments are spins alone, and a site's is that within a sphere whose radius is about 0.4 of its atom's shortest bond.", "The values with spin–orbit coupling rest on a further run, with no atom moved and the spins started along c. All the others leave it out. A small change in Ce's spin doesn't show that the coupling matters little.", "The electrons with a U may settle in several states, and this is the lowest that a search found in this cell. The moment on Ce is the spin alone, without the orbital moment, which opposes the spin and is usually larger.", "In our tests on UO₂, CeO₂ and CeF₃, the gap in r²SCAN+U was about 1 to 3 eV too narrow (against the measured gaps in Chen and Kaltsoyannis, J. Phys. Chem. C 126, 11426, 2022; Lukens et al., Chemical Science, 2023; and Itoh et al., Journal of Luminescence, 2009)."], "caution": "Some of these results are doubtful; see the notes after them.", "values": {"magnetic_order": "ferromagnetic", "kind_of_order_is_decided_in_this_method": false, "net_moment_μB_per_formula_unit": 1.0, "magnetisation_T": 0.024, "site_moments_μB": {"Ce": 1.03}, "with_spin_orbit": {"sizes_of_spin_moments_μB": {"Ce": 1.02}, "net_spin_moment_μB_per_formula_unit": 0.99}, "without_it_on_the_same_k_points": {"sizes_of_spin_moments_μB": {"Ce": 1.03}, "net_spin_moment_μB_per_formula_unit": 1.0}, "list_of_orders": [{"order": "spins opposed in 2/3 of the Ce–Ce pairs at 8.67 Å and 1/3 at 8.95 Å", "energy_meV_per_magnetic_atom": -0.1}, {"order": "spins opposed in none of the Ce–Ce pairs at 8.67 Å and all at 8.95 Å", "energy_meV_per_magnetic_atom": -0.1}, {"order": "spins opposed in 2/3 of the Ce–Ce pairs at 8.67 Å and 2/3 at 8.95 Å", "energy_meV_per_magnetic_atom": -0.1}, {"order": "parallel spins", "energy_meV_per_magnetic_atom": 0}]}, "structure": {"cell": {"a": 8.672, "c": 22.238}, "sites": [["Tl", "3a", 0, 0, 0], ["Ce", "3a", 0, 0, 0.4907], ["In", "3a", 0, 0, 0.2923], ["In", "3a", 0, 0, 0.8032], ["I", "9b", 0.0062, 0.3849, 0.2326], ["I", "9b", 0.0486, 0.6668, 0.0674]], "relaxed_in": "r²SCAN+U (U = 1 eV on Ce)", "starting_structure": "a calculated one from the Alexandria database"}, "ground_state": {"method": "r²SCAN+U", "program": "dft", "energy_above_hull_meV_per_atom": 39}, "notes_on_the_results": {"notes": ["By their coarse meshes of k-points, the list's energies can be several meV off.", "The magnetic order is undecided, since the lowest states are too close to rank with confidence. One of them has opposed spins and no net moment, and the values are for another. The spins lie 8.7 Å or more apart and hardly couple, so they would be paramagnetic at all but the lowest temperatures.", "This is the lowest state found from five collinear starts. The list's distances and energies, per Ce, are from rougher runs with fewer k-points, on the structure relaxed from parallel spins. With the full k-points, and relaxed only where that promised a gain, the best other state lies within 0.1 meV per Ce of it. The list leaves out the state without moments, which lies at +986."]}}